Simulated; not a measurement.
{"formula": "Ca3NiMnO6", "space_group": "R-3c", "property": "relaxed structure and formation energy", "method": {"name": "r²SCAN+U (U = 2.4 eV on Ni and 1.7 eV on Mn)", "program": "dft", "known_error": "On oxides and halides with a U in our tests, it missed measured formation enthalpies by 0.03 eV per atom and volumes by 1% on average. Its competing phases and elements may have used one too. Put on one zero, their energies agreed within 0.13 meV per atom in nine of ten, but about one magnetic run in fifty ended in another state."}, "notes": ["A learned potential took the relaxation's first steps, and DFT finished it. No distortion of lower symmetry was looked for, except any that an order of spins or orbitals brings, so the crystal may be unstable against one.", "The hull is built from a list of measured and predicted phases of these elements, in the same method. Most of those were relaxed by a learned potential and then loosely by DFT, which in a few left the potential's cell as it was.", "The energies of the metals with a U, and of O₂, F₂ and Cl₂, each have a shift that is fitted to measured formation enthalpies.", "The formation energy is relative to fcc Ca, Ni's fitted energy, Mn's fitted energy and O₂'s fitted energy.", "Our list of phases has no other structure of this formula, so none was compared.", "In our tests on oxides, the gap in r²SCAN with a U missed measured ones by 0.5 eV on average, and was about as often too wide as too narrow.", "r²SCAN+U can choose the wrong magnetic order, or give one to a crystal that really has none."], "caution": "Some of these results are doubtful; see the notes after them.", "structure": {"cell": {"a": 9.104, "c": 10.544}, "sites": [["Ca", "18e", 0.362, 0, 0.25], ["Ni", "6a", 0, 0, 0.25], ["Mn", "6b", 0, 0, 0], ["O", "36f", 0.0302, 0.1799, 0.3916]], "relaxed_in": "r²SCAN+U (U = 2.4 eV on Ni and 1.7 eV on Mn)", "before_relaxation": {"source": "a calculated one from the Materials Project", "space_group": "R-3c", "cell": {"a": 9.228, "c": 10.668}, "sites": [["Ca", "18e", 0.3608, 0, 0.25], ["Ni", "6a", 0, 0, 0.25], ["Mn", "6b", 0, 0, 0], ["O", "36f", 0.0301, 0.1804, 0.3912]]}}, "values": {"formation_energy_eV_per_atom": -2.593, "energy_above_hull_meV_per_atom": 2, "band_gap_eV": 2.95, "gap_is_direct": false, "least_direct_gap_eV": 3.08, "density_g_per_cm3": 4.34, "volume_Å3_per_atom": 11.47, "magnetic_order": "ferrimagnetic", "kind_of_order_is_decided_in_this_method": false, "net_moment_μB_per_formula_unit": 1.0, "dimensions_of_bonding": 3, "is_polar": false, "nearest_neighbours_Å": {"Mn–O": 1.9, "Ni–O": 2.13, "Ca–O": 2.35}, "neighbours": {"Ca": "8 O at 2.35 to 2.66 Å", "Ni": "6 O at 2.13 Å [distorted NiO₆ trigonal prism]", "Mn": "6 O at 1.90 Å [MnO₆ octahedron]", "O": "1 Mn at 1.90 Å, 1 Ni at 2.13 Å and 4 Ca at 2.35 to 2.66 Å"}, "shortest_distances_of_other_pairs_Å": {"Ni–Mn": 2.64, "Ca–Mn": 3.04, "Ca–Ni": 3.3, "Ca–Ca": 3.4}, "lowest_mixture_of_other_formulas": [{"formula": "Ca2MnO4", "space_group": "I4_1/acd", "share_of_atoms": 0.636, "formation_energy_eV_per_atom": -2.784, "structure_is_from": "the Materials Project"}, {"formula": "CaO", "space_group": "Fm-3m", "share_of_atoms": 0.182, "formation_energy_eV_per_atom": -3.293, "structure_is_from": "the Materials Project"}, {"formula": "NiO", "space_group": "Fm-3m", "share_of_atoms": 0.182, "formation_energy_eV_per_atom": -1.234, "structure_is_from": "the Materials Project"}], "energy_above_that_mixture_meV_per_atom": 2}, "measured": ["The measured magnetic order is antiferromagnetic, down to 2 K, by heat capacity and susceptibility, on a polycrystal (Rayaprol et al., arXiv:cond-mat/0405639, 2004).", "The measured Néel temperature is 17 K, by heat capacity and susceptibility, on a polycrystal (Rayaprol et al., arXiv:cond-mat/0405639, 2004).", "A real order can be non-collinear, or repeat over a longer distance than any of the few arrangements that are calculated."], "notes_on_the_results": {"notes": ["Through its 8 O, Ca shares faces with 4 Ca and 2 Mn, edges with 4 Ca and 3 Ni, and corners with 4 Ca, 2 Ni and 2 Mn. Through its 6 O, Ni shares faces with 2 Mn, edges with 9 Ca, and corners with 6 Ca. Through its 6 O, Mn shares faces with 6 Ca and 2 Ni, and corners with 6 Ca.", "The relaxed crystal is itself among the listed phases, one from the Materials Project, and the Materials Project or the COD lists a sample in its space group.", "The magnetic order is undecided, since the lowest states are too close to rank with confidence.", "The gap depends on the order: in r²SCAN+U and on the same k-points, another state, with opposed spins and no net moment, has a gap that is 0.09 eV wider.", "Occupations of the d shells' natural orbitals, out of 1 for each spin, with U = 1.7 eV on Mn and 2.4 eV on Ni: Ni, majority 1.00 × 4, 0.99 and minority 0.99 × 3, 0.16 × 2; Mn, majority 1.00, 0.99 × 2, 0.49 × 2 and minority 0.33 × 2, 0.14 × 2, 0.13.", "The electrons with a U may settle in several states, and this is the lowest that a search found in this cell.", "The band gap is indirect, from the zone-boundary point k = (0.5, 0.5, 0) to Γ. Both edges of the gap belong to the majority spin. The least direct gap within one spin lies at the zone-boundary point k = (0.5, 0.5, 0). Here k is in the reciprocal axes of the conventional cell."]}, "run_times": {"relaxation_and_ground_state": ["The learned potential PET-OMat, first guess at the structure, which DFT may not use (22 atoms): 11 s on 4 vCPUs (AMD EPYC).", "r²SCAN+U single point, 15 runs (22 atoms): from 10 s (54 k-points, light settings) to 73 s (54 k-points, spin-polarised) on 4 vCPUs (AMD EPYC), summing to 6.1 min.", "r²SCAN+U single point, 7 runs (spin-polarised): from 17 s (22 atoms, 160 k-points) to 53 s (44 atoms, 80 k-points) on 16 vCPUs (AMD EPYC), summing to 3.1 min.", "r²SCAN+U search for the lowest filling of the orbitals, 2 runs (22 atoms, 3×3×3 k-mesh, spin-polarised, light settings): 15 to 47 s each on 4 vCPUs (AMD EPYC).", "r²SCAN+U relaxation, 3 runs (spin-polarised, 5 steps): from 14 s (22 atoms, 54 k-points) to 35 s (44 atoms, 24 k-points) on 16 vCPUs (AMD EPYC), summing to 65 s.", "r²SCAN+U single point with band energies, 2 runs (22 atoms, 160 k-points, spin-polarised): 17 s (bands at 10 k-points) and 21 s (bands at 36 k-points) on 16 vCPUs (AMD EPYC).", "Together these used 1.8 vCPU-hours."]}}